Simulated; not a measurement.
{"formula": "CaZn", "space_group": "Cmcm", "property": "phonon-limited electrical resistivity", "method": {"name": "Harmonic phonons and their coupling to the electrons by linear response in r²SCAN, without spin–orbit coupling, and then the Boltzmann equation, whose result our own script scales to the converged plasma energy", "program": "dft", "known_error": "In our tests it gave 0.35 to 1.6 times the measured resistivities of 37 compounds, and typically 0.85 times."}, "notes": ["The mesh of phonons stands for a supercell 11 Å wide. The electrons' smearing of 0.4 eV, with which the phonons were calculated, can hide a weak charge-density wave. For the sums over the Fermi surface, the phonons and their coupling were interpolated onto a much denser mesh.", "The resistivity that is given without an axis is the inverse of the conductivity's mean over directions, the mean free path is a mean too, and the plasma energy a root mean square.", "In our tests on 20 superconductors, λ in r²SCAN was typically 1.5 times the value inferred from experiment."], "values": {"resistivity_300K_microohm_cm": 18, "resistivity_by_axis_300K_microohm_cm": {"a": 19, "b": 35, "c": 11}, "resistivity_rise_300K_percent_per_K": 0.35, "resistivity_77K_microohm_cm": 3.5, "resistivity_of_8nm_wire_along_best_of_three_axes_300K_microohm_cm": 17, "current_weighted_mean_free_path_300K_nm": 7.1, "drude_lifetime_300K_fs": 10, "electronic_thermal_conductivity_by_wiedemann_franz_300K_W_per_m_K": 41, "plasma_energy_eV": 5.1, "plasma_energy_by_axis_eV": {"a": 5.1, "b": 3.8, "c": 6.3}, "root_mean_square_fermi_speed_1e6_m_per_s": 0.59, "states_of_both_spins_at_fermi_level_per_eV_per_atom": 0.77, "electron_phonon_coupling_lambda": 0.41, "transport_electron_phonon_coupling": 0.41, "phonon_energy_below_which_half_of_the_transport_coupling_lies_meV": 12, "phonon_energy_below_which_half_of_the_resistivity_at_77K_lies_meV": 10}, "structure": {"cell": {"a": 4.216, "b": 11.246, "c": 4.411}, "sites": [["Ca", "4c", 0, 0.1453, 0.25], ["Zn", "4c", 0, 0.4391, 0.25]], "relaxed_in": "r²SCAN", "starting_structure": "a calculated one from the Materials Project"}, "ground_state": {"method": "r²SCAN", "program": "dft", "energy_above_hull_meV_per_atom": 0, "magnetic_order": "none"}, "notes_on_the_results": {"notes": ["In μΩ cm, the resistivity is 1207 times the transport coupling, λ_tr, over the square of the plasma energy in eV, times 0.98 for how fully 300 K excites the phonons, and times 0.97 for the rest: the current favours the states that scatter least, and the bands change within kT of the Fermi level. The rise with temperature and the value at 77 K are by Ziman's formula, which at 77 K lay 10 to 80% above the full Boltzmann equation in our tests.", "The wire is a square one along c, the best of three directions at right angles, whose walls scatter every electron diffusely. Wires in other directions may differ: in our two tests on cubic metals, they gave up to 7% more in NiAl, and about twice as much in ReO₃.", "The mean free path isn't scaled to the converged plasma energy, and its convergence with the mesh for the Fermi surface wasn't checked. With an eighth of the points on the mesh for the Fermi surface, the resistivity comes out 2% higher, and changes by up to 5% along single directions, and the wire's differs by 2%. That is usually mostly the coarser mesh's own error, and no error bar. The full mesh's density of states is within 3% of the converged one. The phonons' own mesh wasn't refined. The phonons were calculated directly at none of the wavevectors that would double the primitive cell, so an instability there could be missed."]}, "run_times": {"this_property": ["r²SCAN single point (4 atoms, 100 k-points): 6 s on 4 vCPUs (AMD EPYC).", "r²SCAN relaxation (4 atoms, 420 k-points, 5 steps): 13 s on 4 vCPUs (AMD EPYC).", "r²SCAN relaxation (4 atoms, 2,112 k-points, 5 steps): 15 s on 16 vCPUs (AMD EPYC).", "r²SCAN DFPT electron–phonon coupling with its ground state, Boltzmann resistivity and Eliashberg equations (4 atoms, 405 k-points, 15-point q-mesh, 7,680-point fine k- and q-mesh): 57 min on 16 vCPUs (AMD EPYC).", "Together these used 15 vCPU-hours."]}}